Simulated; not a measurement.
{"formula": "Cu2ZrTeSe2", "space_group": "C2/m", "property": "orbital make-up of the electronic states", "method": {"name": "r²SCAN, with Löwdin's projections of the states", "program": "our DFT code", "known_error": "In our tests on 61 crystals, our DFT code and VASP agreed within 0.05 eV on a centre and 1 point on a share nine times in ten, but another choice of orbitals often changes a share by 10 to 60% of itself, and typically moves a centre by 0.1 eV, or by 0.3 for an early metal's d and 0.7 for a metal's p."}, "notes": ["Our DFT code projects the states on free atoms' orbitals, made orthogonal by Löwdin's method, and our own script averages over energy, so counts and shares are approximate.", "A shell's centre is the mean energy of the middle 80% of its filled states, over all its element's atoms, and its marks are the means around their 10% and 90% points. Its count includes its share of the bonds, so a formally empty shell has one too.", "Energies are from the valence-band top, and states are counted down to −12 eV, or −17 for Zr 4d, Te 5s, Te 5p and Se 4p. A shell may have gaps between its marks, so its centre is a mean and needn't be a level. Weight in a distant band can pull a mark far out, and the centre too.", "The shares of the highest filled and the lowest empty state are means over any states that are degenerate with them. Those within 0.3 eV can differ, since a flatter band nearby can outweigh that state.", "The rest of the states lies in shells that aren't named, such as most elements' outer s, or in no orbital, as between the atoms. Most metals' empty p shells aren't projected on, so their neighbours' counts and shares take in part of that weight.", "These states are calculated without spin–orbit coupling, which would split Se 4p and Te 5p.", "The remaining notes are on the crystal's structure and ground state.", "r²SCAN puts Cu's and Ag's filled d levels too high, so such a compound's gap is typically 0.6 to 1.1 eV too narrow, and can close."], "values": {"filled_shells": {"Cu 3d": {"electrons_per_atom": 9.7, "centre_eV": -2.92, "lower_mark_eV": -4.3, "upper_mark_eV": -1.7}, "Zr 4d": {"electrons_per_atom": 2.9, "centre_eV": null, "lower_mark_eV": null, "upper_mark_eV": -1.3}, "Te 5s": {"electrons_per_atom": 1.8, "centre_eV": -12.08, "lower_mark_eV": -12.6, "upper_mark_eV": -9.0}, "Te 5p": {"electrons_per_atom": 4.6, "centre_eV": -3.65, "lower_mark_eV": -5.8, "upper_mark_eV": -1.2}, "Se 4p": {"electrons_per_atom": 4.6, "centre_eV": -3.64, "lower_mark_eV": -5.4, "upper_mark_eV": -1.4}}, "shares_within_0.3_eV_of_the_valence_band_top_percent": {"Te 5p": 50, "Cu 3d": 22, "Se 4p": 14, "Zr 4d": 12, "the rest": 3}, "shares_within_0.3_eV_of_the_conduction_band_bottom_percent": {"Zr 4d": 69, "Se 4p": 11, "Cu 3d": 5, "Te 5p": 4, "Te 5s": 1, "the rest": 9}, "shares_of_the_highest_filled_state_percent": {"Te 5p": 55, "Cu 3d": 20, "Se 4p": 13, "Zr 4d": 10, "the rest": 2}, "shares_of_the_lowest_empty_state_percent": {"Zr 4d": 72, "Se 4p": 11, "Cu 3d": 4, "Te 5p": 1, "Te 5s": 1, "the rest": 10}}, "structure": {"cell": {"a": 19.928, "b": 3.979, "c": 7.238, "beta": 100.6}, "sites": [["Cu", "4i", 0.0475, 0, 0.1553], ["Cu", "4i", 0.2877, 0, 0.5779], ["Zr", "4i", 0.3598, 0, 0.9583], ["Te", "4i", 0.2505, 0, 0.2188], ["Se", "4i", 0.077, 0, 0.8388], ["Se", "4i", 0.4124, 0, 0.662]], "relaxed_in": "r²SCAN", "starting_structure": "a calculated one from the Open Quantum Materials Database"}, "ground_state": {"method": "r²SCAN", "program": "our DFT code", "energy_above_hull_meV_per_atom": 24, "magnetic_order": "none"}, "notes_on_the_results": {"notes": ["Part of Zr 4d lies far down, among the s bands, which pull its lower mark down to −8.6 eV, and can pull its centre too, which comes out at −3.47 eV, so neither is given as a value."]}, "run_times": {"this_property": ["Our DFT code, r²SCAN single point with density of states (12 atoms, 256 k-points, 1,568-point k-mesh for the density of states): 1.9 min on 16 vCPUs (Intel Xeon)."]}}